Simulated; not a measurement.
{"formula": "RbMn3FeO8", "space_group": "Cm", "property": "relaxed structure and formation energy", "method": {"name": "r²SCAN+U (U = 1.7 eV on Mn and 2.5 eV on Fe)", "program": "dft", "known_error": "On oxides and halides with a U in our tests, it missed measured formation enthalpies by 0.03 eV per atom and volumes by 1% on average. Its competing phases and elements may have used any of our builds. Put on one zero, their energies agreed within 0.13 meV per atom in nine of ten, but about one magnetic run in fifty ended in another state."}, "notes": ["A learned potential took the relaxation's first steps, and DFT finished it. No distortion of lower symmetry was looked for, except any that an order of spins or orbitals brings, so the crystal may be unstable against one.", "The hull is built from a list of measured and predicted phases of these elements, in the same method. Most of those were relaxed by a learned potential and then loosely by DFT, which in a few left the potential's cell as it was.", "The energies of the metals with a U, and of O₂, F₂ and Cl₂, each have a shift that is fitted to measured formation enthalpies.", "A label such as Mn1 counts that element's sites, in the structure's order.", "The formation energy is relative to bcc Rb, Mn's fitted energy, Fe's fitted energy and O₂'s fitted energy.", "Our list of phases has no other structure of this formula, so none was compared.", "Its gap is called direct or indirect in the zone of the magnetic cell, which is twice as large as the crystal's primitive cell and folds its bands.", "In our tests on oxides, the gap in r²SCAN with a U missed measured ones by 0.5 eV on average, and was about as often too wide as too narrow.", "r²SCAN+U can choose the wrong magnetic order, or give one to a crystal that really has none."], "values": {"formation_energy_eV_per_atom": -1.892, "energy_above_hull_meV_per_atom": 0, "band_gap_eV": 1.6, "gap_is_direct": false, "least_direct_gap_eV": 1.67, "density_g_per_cm3": 5.04, "volume_Å3_per_atom": 11.0, "magnetic_order": "antiferromagnetic", "kind_of_order_is_decided_in_this_method": true, "net_moment_μB_per_formula_unit": 0.0, "dimensions_of_bonding": 3, "is_polar": true, "nearest_neighbours_Å": {"Mn–O": 1.81, "Fe–O": 1.96, "Rb–O": 2.9}, "neighbours": {"Rb": "12 O at 2.90 to 3.42 Å and 2 Rb at 2.92 Å", "Mn1, Mn2 and Mn3": "6 O at 1.81 to 1.97 Å [MnO₆ octahedron, angles 80 to 102°]", "Fe": "6 O at 1.96 to 2.10 Å [FeO₆ octahedron, angles 77 to 97°]", "O1": "2 Mn at 1.89 Å, 1 Fe at 1.98 Å and 1 Rb at 3.34 Å", "O2 and O7": "3 Mn at 1.91 to 1.97 Å and 2 Rb at 2.92 to 2.95 Å", "O3": "1 Mn at 1.81 Å, 2 Fe at 1.96 Å and 1 Rb at 3.22 Å", "O4": "1 Mn at 1.86 Å, 2 Fe at 2.02 Å and 2 Rb at 2.90 Å", "O5": "2 Mn at 1.91 Å (100° apart), 1 Fe at 2.10 Å and 2 Rb at 2.93 Å", "O6": "3 Mn (1 at 1.87 and 2 at 1.92 Å) and 1 Rb at 3.34 Å", "O8": "3 Mn (2 at 1.89 and 1 at 1.94 Å)"}, "shortest_distances_of_other_pairs_Å": {"Mn–Mn": 2.92, "Fe–Fe": 2.92, "Mn–Fe": 3.0, "Rb–Mn": 3.61, "Rb–Fe": 3.64}, "lowest_mixture_of_other_formulas": [{"formula": "RbMn6O12", "space_group": "P-1", "share_of_atoms": 0.626, "formation_energy_eV_per_atom": -1.944, "structure_is_from": "the Materials Project"}, {"formula": "Fe2O3", "space_group": "R-3c", "share_of_atoms": 0.192, "formation_energy_eV_per_atom": -1.703, "structure_is_from": "the Materials Project"}, {"formula": "Rb2MnO4", "space_group": "Pnma", "share_of_atoms": 0.115, "formation_energy_eV_per_atom": -1.685, "structure_is_from": "OQMD"}, {"formula": "Rb2Mn3O7", "space_group": "P-1", "share_of_atoms": 0.066, "formation_energy_eV_per_atom": -1.91, "structure_is_by_analogy": true}], "energy_above_that_mixture_meV_per_atom": -26}, "structure": {"cell": {"a": 13.908, "b": 2.924, "c": 9.908, "beta": 134.79}, "sites": [["Rb", "2a", 0, 0, 0], ["Mn", "2a", 0.1512, 0, 0.8131], ["Mn", "2a", 0.3341, 0, 0.4823], ["Mn", "2a", 0.6691, 0, 0.5172], ["Fe", "2a", 0.8487, 0, 0.185], ["O", "2a", 0.0494, 0, 0.3821], ["O", "2a", 0.299, 0, 0.6429], ["O", "2a", 0.3243, 0, 0.2902], ["O", "2a", 0.3366, 0, 0.0323], ["O", "2a", 0.6425, 0, 0.9278], ["O", "2a", 0.6631, 0, 0.7003], ["O", "2a", 0.7042, 0, 0.3624], ["O", "2a", 0.9546, 0, 0.6126]], "relaxed_in": "r²SCAN+U (U = 1.7 eV on Mn and 2.5 eV on Fe)", "before_relaxation": {"source": "a guess, made by putting other elements into another crystal's structure, and relaxing or resizing it with learned potentials", "space_group": "Cm", "cell": {"a": 13.942, "b": 2.918, "c": 9.892, "beta": 134.73}, "sites": [["Rb", "2a", 0, 0, 0], ["Mn", "2a", 0.1501, 0, 0.8124], ["Mn", "2a", 0.3351, 0, 0.4863], ["Mn", "2a", 0.6683, 0, 0.516], ["Fe", "2a", 0.8493, 0, 0.1831], ["O", "2a", 0.0476, 0, 0.3776], ["O", "2a", 0.2968, 0, 0.6431], ["O", "2a", 0.3309, 0, 0.2971], ["O", "2a", 0.3361, 0, 0.0296], ["O", "2a", 0.6444, 0, 0.9314], ["O", "2a", 0.6611, 0, 0.6994], ["O", "2a", 0.706, 0, 0.3635], ["O", "2a", 0.9554, 0, 0.6203]]}}, "notes_on_the_results": {"notes": ["Through its 6 O, Mn1 shares edges with 2 Mn and 2 Fe, and corners with 4 Mn (Mn–O–Mn 129 to 130°). Through their 6 O, Mn2 and Mn3 each share edges with 4 Mn, and corners with 2 Mn (Mn–O–Mn 129 to 130°) and 2 Fe. Through its 6 O, Fe shares edges with 2 Mn and 2 Fe, and corners with 4 Mn. That count leaves out Rb.", "The relaxed crystal is itself among the listed phases, one built by analogy with a form of RbFeTi₃O₈.", "Occupations of the d shells' natural orbitals, out of 1 for each spin, with U = 2.5 eV on Fe and 1.7 eV on Mn: Mn1, majority 0.99 × 3, 0.50, 0.48 and minority 0.32 × 2, 0.14 × 2, 0.09; Mn2, majority 0.99 × 3, 0.48 × 2 and minority 0.33, 0.32, 0.15 × 2, 0.09; Mn3, majority 0.99 × 3, 0.49, 0.48 and minority 0.33, 0.32, 0.14, 0.13, 0.10; Fe, majority 1.00 × 3, 0.99, 0.98 and minority 0.28, 0.25, 0.11, 0.09, 0.08."]}, "run_times": {"relaxation_and_ground_state": ["The learned potential PET-OMat, first guess at the structure, which DFT may not use (13 atoms): 8 s on 4 vCPUs (Intel Xeon).", "r²SCAN+U single point, 12 runs (13 atoms): from 22 s (81 k-points, spin-polarised) to 48 s (135 k-points, spin-polarised, light settings) on 4 vCPUs (Intel Xeon), summing to 7.4 min.", "r²SCAN+U single point, 31 runs (spin-polarised): from 6 s (26 atoms, 72 k-points, light settings) to 36 s (13 atoms, 320 k-points) on 16 vCPUs, summing to 6.6 min.", "r²SCAN+U relaxation, 4 runs (spin-polarised): from 11 s (13 atoms, 135 k-points, 6 steps) to 24 s (13 atoms, 81 k-points, 6 steps) on 16 vCPUs, summing to 69 s.", "r²SCAN+U single point (13 atoms, 81 k-points, spin-polarised): 5.0 min on 4 vCPUs (Intel Xeon).", "r²SCAN+U search for the lowest filling of the orbitals (13 atoms, 24 k-points, spin-polarised, light settings): 99 s on 4 vCPUs (Intel Xeon).", "r²SCAN+U single point with band energies, 2 runs (26 atoms, 150 k-points, spin-polarised): 15 s (bands at 20 k-points) and 59 s (bands at 74 k-points) on 16 vCPUs.", "Together these used 3.4 vCPU-hours."]}}